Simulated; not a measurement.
{"formula": "PbCd2NpO6", "space_group": "R3", "property": "electric field gradients and quadrupole couplings", "method": {"name": "r²SCAN+U (U = 1 eV on Np)", "program": "dft", "known_error": "In our tests on 74 crystals, none a known magnet or with a U, 83 quadrupole couplings lay typically 10% from the measured ones, but small ones can be far off, and in four salts with nearly degenerate d orbitals Fe's Mössbauer splittings were mostly 1.6 to 3 times too large."}, "notes": ["The gradients are for atoms at rest. Vzz is the tensor's principal value of largest size. A coupling is the size of eQVzz/h, for the isotope's tabulated quadrupole moment Q (Stone, IAEA, INDC(NDS)-0833, 2021). A site's number counts its element's sites in the structure's order.", "Spin–orbit coupling is left out, which can move the gradients at and beside Pb and Np. In our tests it moved some heavy elements' by next to nothing, and Bi's in Bi₂Se₃ by over half.", "We haven't compared a gradient at Pb with measurement, so the known error doesn't cover it.", "The gradients are those of the magnetic state, whose order, uneven filling of the orbitals or slight distortion can give a site a gradient or an asymmetry that the structure's symmetry forbids. Where it makes a site's atoms differ, the largest is given. An NQR line leaves out the hyperfine field of that order, which would split it.", "The remaining notes are on the crystal's structure and ground state.", "The ground state's moments on neptunium are the spins alone, without the orbital moments that spin–orbit coupling brings. The real moments on neptunium, and their order, may be quite different, or they may vanish.", "With spin–orbit coupling a gap in r²SCAN+U is usually too narrow, so it needn't be nearer the real one than the gap without.", "r²SCAN+U can choose the wrong magnetic order, or give one to a crystal that really has none."], "caution": "Some of these results are doubtful; see the notes after them.", "values": {"sites": {"Pb": {"Vzz_1e21_V_per_m2": 7.12, "asymmetry": 0.01}, "Cd1": {"Vzz_1e21_V_per_m2": 7.47, "asymmetry": 0.0}, "Cd2": {"Vzz_1e21_V_per_m2": 5.29, "asymmetry": 0.0}, "Np": {"Vzz_1e21_V_per_m2": null}, "O1": {"Vzz_1e21_V_per_m2": -3.26, "asymmetry": 0.81, "Vzz_axis": "at 89° to its shortest bond (to Np)", "isotope": "17O", "quadrupole_coupling_size_MHz": 2.02, "highest_NQR_line_MHz": 0.55}, "O2": {"Vzz_1e21_V_per_m2": -2.62, "asymmetry": 0.19, "Vzz_axis": "at 77° to its shortest bond (to Np)", "isotope": "17O", "quadrupole_coupling_size_MHz": 1.62, "highest_NQR_line_MHz": 0.482}}}, "structure": {"cell": {"a": 5.794, "c": 15.598}, "sites": [["Pb", "3a", 0, 0, 0], ["Cd", "3a", 0, 0, 0.2118], ["Cd", "3a", 0, 0, 0.7261], ["Np", "3a", 0, 0, 0.5154], ["O", "9b", 0.0318, 0.3509, 0.1135], ["O", "9b", 0.0607, 0.678, 0.2667]], "relaxed_in": "r²SCAN+U (U = 1 eV on Np)", "starting_structure": "a calculated one from the Alexandria database"}, "ground_state": {"method": "r²SCAN+U", "program": "dft", "energy_above_hull_meV_per_atom": 56, "magnetic_order": "antiferromagnetic"}, "notes_on_the_results": {"notes": ["In 10²¹ V/m², Vzz comes out as −1.32 (asymmetry 0.02) at Np. That isn't given as a value, since the f shell may be partly filled, and this calculation can't be relied on for which of its orbitals are filled.", "By Löwdin's projections, O1's p orbital along the axis of Vzz holds 1.71 electrons, and the two across it 1.62 each on average; O2's p orbital along the axis of Vzz holds 1.70 electrons, and the two across it 1.62 each on average. These counts move charge from anions to cations, so they compare only between sites with like neighbours, and to about 0.03 electron. In our tests an imbalance of under 0.2 electron followed the gradient poorly.", "Where the asymmetry is near 1, Vzz's sign and axis say little.", "The remaining notes are on the crystal's structure and ground state.", "The electrons with a U may settle in several states, and this is the lowest that a search found in this cell."]}, "run_times": {"this_property": ["r²SCAN+U single point with electric field gradients (20 atoms, 200 k-points, spin-polarised): 97 s on 16 vCPUs (Intel Xeon).", "r²SCAN+U single point (20 atoms, 200 k-points, spin-polarised): 3.3 min on 16 vCPUs (Intel Xeon).", "Together these used 78 vCPU-minutes."]}}